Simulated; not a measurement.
{"formula": "Cs2InVBr6", "space_group": "Fm-3m", "property": "electric field gradients and quadrupole couplings", "method": {"name": "r²SCAN+U+rVV10 (U = 1 eV on V)", "program": "dft", "known_error": "In our tests on 74 crystals, none a known magnet or with a U, 83 quadrupole couplings lay typically 10% from the measured ones, but small ones can be far off, and in four salts with nearly degenerate d orbitals Fe's Mössbauer splittings were mostly 1.6 to 3 times too large."}, "notes": ["The gradients are for atoms at rest. Vzz is the tensor's principal value of largest size. A coupling is the size of eQVzz/h, for the isotope's tabulated quadrupole moment Q (Stone, IAEA, INDC(NDS)-0833, 2021).", "Spin–orbit coupling is left out, which can move the gradients at and beside In. In our tests it moved some heavy elements' by next to nothing, and Bi's in Bi₂Se₃ by over half.", "The gradients are those of the magnetic state, whose order, uneven filling of the orbitals or slight distortion can give a site a gradient or an asymmetry that the structure's symmetry forbids. Where it makes a site's atoms differ, the largest is given. An NQR line leaves out the hyperfine field of that order, which would split it.", "The remaining notes are on the crystal's structure and ground state.", "In our tests on five chlorides and bromides, the gap in r²SCAN with a U was up to 1.5 eV too narrow.", "r²SCAN+U+rVV10 can choose the wrong magnetic order, or give one to a crystal that really has none."], "caution": "The crystal's structure or ground state is in some doubt; see the notes after the results.", "values": {"sites": {"Cs": {"Vzz_1e21_V_per_m2": 0.34, "asymmetry": 0.05, "isotope": "133Cs", "quadrupole_coupling_size_MHz": 0.028, "highest_NQR_line_MHz": 0.006}, "In": {"Vzz_1e21_V_per_m2": -0.07, "asymmetry": 0.69, "isotope": "115In", "quadrupole_coupling_size_MHz": 1.31, "highest_NQR_line_MHz": 0.21}, "V": {"Vzz_1e21_V_per_m2": 7.38, "asymmetry": 0.01, "isotope": "51V", "quadrupole_coupling_size_MHz": 9.29, "highest_NQR_line_MHz": 1.99}, "Br": {"Vzz_1e21_V_per_m2": 22.7, "asymmetry": 0.14, "Vzz_axis": "along ⟨100⟩ (towards a neighbouring V)", "isotope": "79Br", "quadrupole_coupling_size_MHz": 169, "highest_NQR_line_MHz": 85.0}}}, "structure": {"cell": {"a": 11.165}, "sites": [["Cs", "8c", 0.25, 0.25, 0.25], ["In", "4a", 0, 0, 0], ["V", "4b", 0.5, 0.5, 0.5], ["Br", "24e", 0.2709, 0, 0]], "relaxed_in": "r²SCAN+U+rVV10 (U = 1 eV on V)", "starting_structure": "a calculated one from the Alexandria database"}, "ground_state": {"method": "r²SCAN+U+rVV10", "program": "dft", "energy_above_hull_meV_per_atom": 106, "magnetic_order": "antiferromagnetic"}, "notes_on_the_results": {"notes": ["Among the atoms of Br, Vzz lies along 3 different directions.", "By Löwdin's projections, Br's p orbital along the axis of Vzz holds 1.67 electrons, and the two across it 1.87 each on average. These counts move charge from anions to cations, so they compare only between sites with like neighbours, and to about 0.03 electron. In our tests such counts followed large changes of a gradient, but not always those of about 10%.", "The remaining notes are on the crystal's structure and ground state.", "The electrons with a U may settle in several states, and this is the lowest that a search found in this cell."]}, "run_times": {"this_property": ["r²SCAN+U+rVV10 single point with electric field gradients (20 atoms, 64 k-points, spin-polarised): 75 s on 16 vCPUs (Intel Xeon).", "r²SCAN+U+rVV10 single point (20 atoms, 64 k-points, spin-polarised): 58 s on 16 vCPUs (Intel Xeon).", "Together these used 35 vCPU-minutes."]}}